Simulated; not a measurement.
{"formula": "SrPbBr2F2", "space_group": "P4mm", "property": "electric field gradients and quadrupole couplings", "method": {"name": "r²SCAN", "program": "dft", "known_error": "In our tests on 74 crystals, 83 quadrupole couplings of various elements lay typically 10% from the measured ones, and within 25% four times in five, though small ones can be far off."}, "notes": ["The gradients are for atoms at rest. Vzz is the tensor's principal value of largest size. A coupling is the size of eQVzz/h, for the isotope's tabulated quadrupole moment Q (Stone, IAEA, INDC(NDS)-0833, 2021). A site's number counts its element's sites in the structure's order.", "Spin–orbit coupling is left out, which can move the gradients at and beside Pb. In our tests it moved some heavy elements' by next to nothing, and Bi's in Bi₂Se₃ by over half.", "We haven't compared a gradient at Pb with measurement, so the known error doesn't cover it.", "The remaining notes are on the crystal's structure and ground state.", "Without spin–orbit coupling, the gap in r²SCAN of a halide of Tl or Pb is typically about 10% too narrow.", "With spin–orbit coupling a gap in r²SCAN is usually too narrow, so it needn't be nearer the real one than the gap without."], "structure": {"cell": {"a": 4.204, "c": 7.543}, "sites": [["Sr", "1a", 0, 0, 0], ["Pb", "1b", 0.5, 0.5, 0.373], ["Br", "1a", 0, 0, 0.5296], ["Br", "1b", 0.5, 0.5, 0.8322], ["F", "2c", 0.5, 0, 0.1784]], "relaxed_in": "r²SCAN", "starting_structure": "a calculated one from the Open Quantum Materials Database"}, "values": {"sites": {"Sr": {"Vzz_1e21_V_per_m2": 3.2, "asymmetry": 0.0, "isotope": "87Sr", "quadrupole_coupling_size_MHz": 23.6, "highest_NQR_line_MHz": 3.94}, "Pb": {"Vzz_1e21_V_per_m2": 7.57, "asymmetry": 0.0}, "Br1": {"Vzz_1e21_V_per_m2": -6.92, "asymmetry": 0.0, "Vzz_axis": "along c (towards a neighbouring Sr)", "isotope": "79Br", "quadrupole_coupling_size_MHz": 51.6, "highest_NQR_line_MHz": 25.8}, "Br2": {"Vzz_1e21_V_per_m2": -2.37, "asymmetry": 0.0, "Vzz_axis": "along c (towards a neighbouring Pb)", "isotope": "79Br", "quadrupole_coupling_size_MHz": 17.7, "highest_NQR_line_MHz": 8.86}, "F": {"Vzz_1e21_V_per_m2": 1.75, "asymmetry": 0.69}}}, "ground_state": {"method": "r²SCAN", "program": "dft", "energy_above_hull_meV_per_atom": 30, "magnetic_order": "none"}, "notes_on_the_results": {"notes": ["By Löwdin's projections, Br1's p orbital along the axis of Vzz holds 1.84 electrons, and the two across it 1.78 each on average; Br2's p orbital along the axis of Vzz holds 1.82 electrons, and the two across it 1.81 each on average. These counts move charge from anions to cations, so they compare only between sites with like neighbours, and to about 0.03 electron. In our tests an imbalance of under 0.2 electron followed the gradient poorly."]}, "run_times": {"this_property": ["r²SCAN single point with electric field gradients (6 atoms, 294 k-points): 8 s on 4 vCPUs (Intel Xeon).", "r²SCAN single point (6 atoms, 294 k-points): 7 s on 4 vCPUs (Intel Xeon).", "Together these used 60 vCPU-seconds."]}}